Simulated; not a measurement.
{"formula": "CdCo3P8O24", "space_group": "C2", "property": "magnetic ground state among collinear orders", "method": {"name": "r²SCAN+U (U = 2.3 eV on Co)", "program": "dft", "known_error": "On oxides and halides with a U in our tests, it told rightly whether a magnet has a net moment or is an antiferromagnet in 158 of 184, missed measured ordered moments by 0.3 μB on average, and gave an order to 10 of 11 that really have none. Its competing phases and elements may have used any of our builds. Put on one zero, their energies agreed within 0.13 meV per atom in nine of ten, but about one magnetic run in fifty ended in another state."}, "notes": ["The moments are spins alone, and a site's is that within a sphere whose radius is about 0.4 of its atom's shortest bond.", "A label such as Co1 counts that element's sites, in the structure's order.", "In our tests on oxides, the gap in r²SCAN with a U missed measured ones by 0.5 eV on average, and was about as often too wide as too narrow."], "caution": "Some of these results are doubtful; see the notes after them.", "structure": {"cell": {"a": 11.953, "b": 8.446, "c": 9.951, "beta": 118.51}, "sites": [["Cd", "2a", 0, 0.0029, 0], ["Co", "2b", 0, 0.8982, 0.5], ["Co", "4c", 0.2471, 0.7054, 0.7485], ["P", "4c", 0.0022, 0.218, 0.7163], ["P", "4c", 0.0134, 0.6802, 0.2322], ["P", "4c", 0.1885, 0.4447, 0.9387], ["P", "4c", 0.2001, 0.4524, 0.4553], ["O", "4c", 0.0321, 0.0732, 0.6576], ["O", "4c", 0.0493, 0.8181, 0.1718], ["O", "4c", 0.0468, 0.7065, 0.6659], ["O", "4c", 0.0546, 0.2066, 0.1772], ["O", "4c", 0.0755, 0.5652, 0.906], ["O", "4c", 0.0892, 0.3285, 0.4251], ["O", "4c", 0.129, 0.322, 0.7989], ["O", "4c", 0.1378, 0.5736, 0.3166], ["O", "4c", 0.198, 0.8684, 0.5662], ["O", "4c", 0.2119, 0.0347, 0.0813], ["O", "4c", 0.2282, 0.3684, 0.0876], ["O", "4c", 0.2365, 0.5306, 0.6022]], "relaxed_in": "r²SCAN+U (U = 2.3 eV on Co)", "starting_structure": "a calculated one from the Materials Project"}, "values": {"magnetic_order": "antiferromagnetic", "kind_of_order_is_decided_in_this_method": true, "net_moment_μB_per_formula_unit": 0.0, "site_moments_μB": {"Co1": [2.65, -2.65], "Co2": [2.63, -2.63], "O3": [0.04, -0.04], "O9": [0.04, -0.04]}, "list_of_orders": [{"order": "the ground state's order (spins opposed in none of the Co1–Co2 pairs at 3.24 Å, all at 5.40 Å and none of the Co2–Co2 pairs at 5.72 Å)", "energy_meV_per_magnetic_atom": -1.7}, {"order": "spins opposed in none of the Co1–Co2 pairs at 3.24 Å, all at 5.40 Å and all of the Co2–Co2 pairs at 5.72 Å", "energy_meV_per_magnetic_atom": -1.1}, {"order": "spins opposed in none of the Co1–Co2 pairs at 3.24 Å, none at 5.40 Å and all of the Co2–Co2 pairs at 5.72 Å", "energy_meV_per_magnetic_atom": -0.6}, {"order": "parallel spins", "energy_meV_per_magnetic_atom": 0}, {"order": "spins opposed in all of the Co1–Co2 pairs at 3.24 Å, none at 5.40 Å and none of the Co2–Co2 pairs at 5.72 Å", "energy_meV_per_magnetic_atom": 0.8}]}, "ground_state": {"method": "r²SCAN+U", "program": "dft", "energy_above_hull_meV_per_atom": 3}, "notes_on_the_results": {"notes": ["By their coarse meshes of k-points, the list's energies can be several meV off.", "Spins are parallel out to 3.24 Å, and opposed in all of the Co1–Co2 pairs at 5.40 Å and in none of the Co2–Co2 pairs at 5.61 Å. The spins form alternating (1 0 −1) layers, 4.6 Å apart.", "This is the lowest state found from ten collinear starts. The list's distances and energies, per Co, are from rougher runs with fewer k-points, on the structure relaxed from parallel spins. With the full k-points, and relaxed only where that promised a gain, this state lies 1.7 meV per Co below parallel spins. Relaxing this order promised next to no gain, so its structure is the one to which the parallel start relaxed. The list leaves out further states, from −0.5 up.", "The electrons with a U may settle in several states, and this is the lowest that a search found in this cell."]}}